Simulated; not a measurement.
{"property": "capture of carriers at a defect's level", "host": "Hf₀.₅Zr₀.₅O₂ in hafnia's polar orthorhombic form, with Hf and Zr in alternate (001) planes", "formula": "HfZrO4", "space_group": "Pc", "defect": "C on a site of O next to W on a site of Hf", "symbol": "C_O–W_Hf", "level": "(+3/+2)", "lies_on": "site 3 of O's 4 kinds (2 Hf and 2 Zr at a mean 2.19 Å in the crystal)", "method": "Every value is calculated by DFT, and not measured, in our plane-wave PAW DFT code. Each is under its method's name: the screened hybrid HSE06; DD-r²SCAN, which is r²SCAN with a share of 1/ε∞ = 0.205 of unscreened exact exchange; the middle-range hybrid HISS; or plain r²SCAN, whose gap is too narrow. The cell has 144 sites, on r²SCAN's lattice, with one mean-value k-point and smooth cutoffs centred on 510 eV (HSE06 and HISS) and 540 eV (DD-r²SCAN and r²SCAN). Each charge's start came from a search of many sites, shapes and spins in r²SCAN and HSE06, on an earlier build. HSE06 relaxed those starts. To find two states that a downhill path joins, one charge's structure is then given the other charge and relaxed. Each method relaxed both states at those spins, and followed each along the line through the minima, with closed shells kept unpolarised. Lower electronic states were searched for at both minima's structures, and not at the other points. The points take a looser SCF tolerance than the default, which moved a test's energy by under 0.2 meV. Where the carrier leaves its orbital on the defect, the difference of the two curves is extended as a straight line. Levels have Kumagai and Oba's correction (Phys. Rev. B 89, 195205), and count from that method's own band edges. The ions beyond the cell are added, as a second vibration that a point charge displaces, to the relaxation energies, Huang–Rhys factors, light, barriers and cross-sections. Cross-sections follow Alkauskas, Yan and Van de Walle (Phys. Rev. B 90, 075202), on each method's anharmonic curves. All take HSE06's electron–phonon coupling with the bands within 26 meV of the edge, uncorrected for the cell's charge, and a point charge's Sommerfeld factor at HSE06's harmonic mean mass. That analysis is by our own code. There is no spin–orbit coupling, dispersion term, vibrational entropy or narrowing of the gap by vibrations.", "lab_check": {"result": "This kind missed most of the marks that were set before it was compared with measurements. Only its levels passed. The figures are HSE06's, mostly for Si, Ge and GaN, and no gate oxide or silicon nitride was checked.", "levels": "Passed in HSE06 and DD-r²SCAN, and missed in the other two. 55 of 57 were found, and missed by 0.13 eV on average (10% of the gap), and by up to 0.67. DD-r²SCAN's missed by 0.13, HISS's by 0.18 and r²SCAN's by 0.28. Differences within a host missed by 0.14 eV, which is 90% of their mean size, though those over 0.2 eV had the right sign in 93% of pairs. The only three in oxides (Ga₂O₃ and ZnO) were all about 0.4 eV too shallow (34 to 71% of their depth). HSE06's gaps of GaN and AlN are 8% too narrow, and the other hybrids' 5 to 16% too wide. Oxides' gaps may be further off.", "relaxation_energies": "Missed. 20 were too large by 0.17 eV on average (53% of the measured mean), as an offset and not a factor, and the other hybrids' were larger still. In GaN about 0.07 eV of that comes from how the measured ones are defined. Changes within a host were good to 28%, and those over 0.1 eV had the right sign in 96% of pairs. Ten phonon energies were 37% too low, largely as they leave out the ions beyond the cell.", "light": "Missed. All 16 energies were too low, by 0.45 eV on average (17%; DD-r²SCAN's missed by 12% and HISS's by 11%) and by up to 1.3 in ZnO, though changes over 0.2 eV within a host all had the right sign. Ten widths in GaN were within 11% on average, but their order was unreliable.", "cross_sections": "Missed badly. 30 of 44 got a value. The 16 that release under three times their relaxation energy were off by a median factor of 10, and by up to 10⁵. The other 14 were off by a median factor of about 6,000, and by up to 10¹⁰ or more, nearly all too low, as were all 7 at attractive centres.", "barriers": "Missed. The cross-sections' own had a value for only 11, which missed by 0.02 eV on average, or as much as their size. Of the 16 classical barriers on the curves, 8 were under 0.1 eV, and the rest were 0.12 to 2.3 eV. So a high barrier or a small cross-section here doesn't show that the real capture is slow."}, "known_error": "A random sample, of 69 levels of 25 defects, was repeated in HSE06 in a cell about twice as large, at one k-point. In gaps over 2 eV the levels moved by 0.3% of the gap on average, the relaxation energies by 1.5% of their mean and the barriers by 5% of theirs. In narrower gaps those were 1.3%, 7% and 27%, the last mostly in a few cases. Cross-sections typically moved under twofold, but at worst by over 10⁵ (in Ge). By the later, fuller set of those repeats, about one in nine distances between the minima, and one in seven Huang–Rhys factors, moved by 10% or more. Searching 26 crossings in all coordinates changed their barriers by about 20% of their mean, and lowered 5 by over 0.1 eV. In a small cell, VASP's HSE06 repeated 172 sums of the two relaxation energies to 0.3% of their mean in the wider gaps, and to 0.5% in the narrower. In one more it ended in another electronic state, and was 55% higher. A barrier that rests on an extended curve is rough. Searching 61 defects again, with three times the random moves, found a lower state at 7 of their 183 stable charges (4%).", "definitions": "Q is the mass-weighted distance along the straight line from the higher charge's minimum (x = 0) to the lower's (x = 1). A charge's relaxation energy is its energy at the other's structure above its own minimum. Its phonon energy is from the cell's curvature along Q about that minimum, and its Huang–Rhys factor counts the phonons in its relaxation. A barrier on the curves is the least classical energy at which the two states meet, with the carrier at its band's edge. Tunnelling or a crossing off the line can make a real activation energy far lower, and a repulsive centre's field adds to it. Marcus's is (released − λ)²/4λ, for the mean relaxation energy λ, where the two are within twofold. A capture is inverted if it releases more than the final charge's relaxation energy. Light's energies are vertical ones, between the level and that band's edge. They're given where they lie in the gap and both charges keep the carrier on the defect, and don't show that it glows. A width is at half height, for a Gaussian. It takes one vibration along the line for all those in the cell, and so is narrower than they would give wherever soft and stiff ones both take part. A cross-section is for direct capture by many phonons alone, into one final structure, and is the coefficient over √(3kT/m), with the density-of-states mass. It leaves out capture through excited or hydrogen-like states, other vibrations, Auger capture and light, so a real one can be far larger. The carrier is taken to be in its band, though many oxides trap holes by themselves. A host's atom between the sites, with an empty site beside it, has sometimes just swung aside by about 1 Å, with its bonds whole. A small v is a vacancy.", "notes_with_values_in_HSE06_unless_they_name_another_method": ["In this host HSE06 traps a hole with no defect, about 0.35 eV from its band's edge. So a defect binds one only by as much as its level is deeper than that.", "Some of these results are doubtful; see the notes after them."], "band_gap_eV": {"HSE06": 5.62, "DD-r²SCAN": 6.33, "HISS": 6.49, "r²SCAN": 4.47}, "level_above_valence_band_eV": {"HSE06": 2.67, "DD-r²SCAN": 3.08, "HISS": 3.28, "r²SCAN": 1.91}, "distance_between_the_minima_u½Å": {"HSE06": 2.77, "DD-r²SCAN": 2.65, "HISS": 2.88, "r²SCAN": 2.35}, "longest_move_of_an_atom_Å": {"HSE06": 0.18, "DD-r²SCAN": 0.19, "HISS": 0.26, "r²SCAN": 0.1}, "part_of_each_relaxation_energy_from_ions_beyond_the_cell_eV": 0.29, "states": [{"charge": 3, "net_spin_μB": 1, "structure_in_HSE06": "One C lies 0.67 Å from a 4-fold site of O, with 1 O at 1.38 Å, 1 W at 2.03 Å, 1 Hf at 2.34 Å and 2 Zr at 2.55 to 2.75 Å. One W lies on a 7-fold site of Hf, with 6 O at 1.86 to 2.11 Å and 1 C at 2.03 Å. Those two atoms are 2.03 Å apart. Of the host's other atoms, these have drawn apart: O–Zr from 2.15 to 2.85 Å.", "relaxation_energy_eV": {"HSE06": 1.11, "DD-r²SCAN": 1.16, "HISS": 1.24, "r²SCAN": 1.01}, "phonon_energy_meV": {"HSE06": 29, "DD-r²SCAN": 31, "HISS": 29, "r²SCAN": 33}, "Huang_Rhys_factor": {"HSE06": 32.0, "DD-r²SCAN": 32.0, "HISS": 36.0, "r²SCAN": 26.0}}, {"charge": 2, "net_spin_μB": 0, "structure_in_HSE06": "One C lies 0.74 Å from a 4-fold site of O, with 1 O at 1.48 Å, 1 W at 1.91 Å, 1 Hf at 2.31 Å and 2 Zr at 2.60 to 2.71 Å. One W lies on a 7-fold site of Hf, with 1 C at 1.91 Å and 6 O at 1.96 to 2.15 Å. Those two atoms are 1.91 Å apart.", "relaxation_energy_eV": {"HSE06": 1.11, "DD-r²SCAN": 1.16, "HISS": 1.27, "r²SCAN": 0.99}, "phonon_energy_meV": {"HSE06": 32, "DD-r²SCAN": 35, "HISS": 36, "r²SCAN": 34}, "Huang_Rhys_factor": {"HSE06": 29.0, "DD-r²SCAN": 29.0, "HISS": 31.0, "r²SCAN": 24.0}}], "electron_capture": {"reaction": "C_O–W_Hf(+3) + e⁻ → C_O–W_Hf(+2)", "centre": "attractive", "energy_released_eV": {"HSE06": 2.95, "DD-r²SCAN": 3.25, "HISS": 3.21, "r²SCAN": 2.56}, "Marcus's_barrier_eV": {"HSE06": 0.76, "DD-r²SCAN": 0.94, "HISS": 0.76, "r²SCAN": 0.61}, "emitted_light_eV": {"HSE06": 1.84, "DD-r²SCAN": 2.09, "HISS": 1.94, "r²SCAN": 1.57}, "its_width_at_0_K_eV": {"HSE06": 0.5, "DD-r²SCAN": 0.52, "HISS": 0.51, "r²SCAN": 0.5}, "absorbed_light_that_frees_the_carrier_eV": {"HSE06": 4.06, "DD-r²SCAN": 4.4, "HISS": 4.45, "r²SCAN": 3.57}, "doubts_on_the_cross_section": "An attractive centre often captures much faster through its hydrogen-like states.", "direct_multiphonon_cross_section_at_300_K_cm²": {"HSE06": 3.9e-22, "DD-r²SCAN": 3.2e-24, "HISS": 1.9e-23, "r²SCAN": 2.4e-20}, "its_range_among_the_hybrids_in_decades": 2.1, "in_HSE06": {"coupling_eV_per_u½Å": 0.011, "coupling_taken_at": "C_O–W_Hf(+2)", "Sommerfeld_factor_at_300_K": 28.0, "coefficient_at_300_K_cm³_per_s": 3.4e-15, "cross_section_cm²": {"150 K": 4.3e-23, "450 K": 4.4e-21}, "its_activation_energy_near_300_K_eV": 0.13}}, "hole_capture": {"reaction": "C_O–W_Hf(+2) + h⁺ → C_O–W_Hf(+3)", "centre": "repulsive", "energy_released_eV": {"HSE06": 2.67, "DD-r²SCAN": 3.08, "HISS": 3.28, "r²SCAN": 1.91}, "Marcus's_barrier_eV": {"HSE06": 0.55, "DD-r²SCAN": 0.8, "HISS": 0.82, "r²SCAN": 0.21}, "emitted_light_eV": {"HSE06": 1.56, "DD-r²SCAN": 1.93, "HISS": 2.05, "r²SCAN": 0.9}, "its_width_at_0_K_eV": {"HSE06": 0.52, "DD-r²SCAN": 0.54, "HISS": 0.55, "r²SCAN": 0.51}, "absorbed_light_that_frees_the_carrier_eV": {"HSE06": 3.78, "DD-r²SCAN": 4.24, "HISS": 4.55, "r²SCAN": 2.9}, "direct_multiphonon_cross_section_at_300_K_cm²": {"HSE06": 1.3e-24, "DD-r²SCAN": "under 1e-24", "HISS": "under 1e-24", "r²SCAN": 3.6e-21}, "in_HSE06": {"coupling_eV_per_u½Å": 0.0071, "coupling_taken_at": "C_O–W_Hf(+3)", "Sommerfeld_factor_at_300_K": 0.00048, "coefficient_at_300_K_cm³_per_s": 9.6e-18, "cross_section_cm²": {"150 K": "under 1e-24", "450 K": 3.5e-23}}}, "agreement_between_methods": {"the_level_lies": {"in the gap's lower half": "HSE06, DD-r²SCAN and r²SCAN", "in the gap's upper half": "HISS"}, "the_lower_barrier_on_the_curves_is": {"the hole's": "HSE06, DD-r²SCAN, HISS and r²SCAN"}, "the_electron's_capture_is": {"inverted": "HSE06, DD-r²SCAN, HISS and r²SCAN"}, "the_hole's_capture_is": {"inverted": "HSE06, DD-r²SCAN, HISS and r²SCAN"}, "range_of_λ_among_the_hybrids_as_percent_of_its_mean": 12}, "atoms_in_HSE06": {"orbital_that_takes_the_carrier": "By Löwdin's projections at x = 0.5 and one k-point, which can make like atoms differ, it has 36% on C1 (mostly p), 20% on W1 (mostly d), 11% on O1 (mostly p) and 7% on O2 (mostly p), and 2% on the half of the atoms that is furthest from the defect.", "bonds_and_near_distances_that_change_most_Å_from_+3_to_+2": ["O1–Zr4 2.852 → 2.543", "Zr4–O10 2.934 → 3.163", "C1–W1 2.028 → 1.905", "Zr3–O1 2.559 → 2.442", "Zr4–O6 2.404 → 2.299", "Hf1–O9 2.779 → 2.882"], "columns": "atom | place at x = 0, in Å from the defect's middle | move to x = 1, in Å | moments at x = 0 and 1, in μB | Bader charges likewise", "nearest_atoms": ["C1 | -0.85 0.47 -0.29 | 0.06 0.02 0.06 | 0.46 0.00 | -0.31 -0.62", "W1 | 0.85 -0.47 0.29 | -0.06 0.03 0.00 | 0.06 0.00 | 2.96 2.78", "O1 | -0.85 0.45 1.10 | -0.01 0.09 0.15 | 0.15 0.00 | -1.23 -1.20", "O2 | -0.09 -1.99 -0.24 | -0.01 -0.10 -0.02 | 0.06 0.00 | -1.23 -1.30", "O3 | 2.41 -1.33 -0.36 | -0.04 -0.02 -0.06 | 0.00 0.00 | -1.27 -1.30", "O4 | 1.11 -1.29 2.07 | -0.02 0.02 0.00 | 0.00 0.00 | -1.29 -1.30", "O5 | 1.63 0.89 -0.94 | 0.07 0.00 -0.03 | 0.03 0.00 | -1.30 -1.32", "O6 | 1.81 0.96 1.52 | -0.01 0.04 0.00 | 0.00 0.00 | -1.35 -1.36", "Hf1 | -2.21 2.24 0.44 | 0.02 -0.02 -0.02 | 0.03 0.00 | 2.73 2.72", "Zr1 | -2.38 -0.34 -2.16 | 0.02 0.00 0.03 | 0.06 0.00 | 2.70 2.70", "O7 | -0.36 3.03 -0.36 | 0.01 0.04 0.02 | 0.03 0.00 | -1.36 -1.37", "O8 | -2.86 -1.34 -0.36 | -0.01 0.00 0.02 | 0.02 0.00 | -1.36 -1.36", "Zr2 | 0.31 2.14 -2.14 | 0.02 -0.01 0.06 | 0.03 0.00 | 2.72 2.72", "Zr3 | -2.42 -0.42 2.92 | 0.01 0.02 -0.03 | 0.01 0.00 | 2.75 2.75", "Zr4 | 0.37 2.18 3.00 | -0.06 -0.09 -0.12 | 0.01 0.00 | 2.75 2.76", "O9 | -4.01 3.63 2.02 | -0.05 0.04 0.04 | 0.00 0.00 | -1.38 -1.38", "O10 | 2.31 3.68 4.62 | 0.05 0.04 0.05 | 0.00 0.00 | -1.38 -1.38"]}, "curves_in_HSE06": {"columns": "x | Q in u½Å | the cell's energy in eV above its own minimum, of C_O–W_Hf(+3) | of C_O–W_Hf(+2). Brackets mark a point that the curve leaves out, as one charge's electrons are changing their state there or before it, and a dash one that wasn't obtained.", "points": ["-1.85 | -5.11 | 2.613 | –", "-1.37 | -3.80 | 1.412 | (3.673)", "-0.90 | -2.49 | 0.600 | 2.545", "-0.42 | -1.17 | 0.133 | 1.551", "0.00 | 0.00 | 0.000 | 0.820", "0.25 | 0.69 | 0.049 | 0.478", "0.50 | 1.38 | 0.199 | 0.220", "0.75 | 2.08 | 0.457 | 0.057", "1.00 | 2.77 | 0.829 | 0.000", "1.39 | 3.86 | 1.666 | 0.155", "1.77 | 4.90 | 2.765 | 0.619", "2.14 | 5.91 | 4.142 | 1.422", "2.50 | 6.93 | (5.533) | 2.627"]}, "host_crystal": {"primitive_cell_Å": ["0.0000 5.0511 0.0000", "-0.0077 0.0000 5.0781", "5.2654 0.0000 -0.0080"], "supercell_matrix": [[-2, 1, -1], [1, -2, -1], [-1, -2, 1]], "nearest_image_Å": 12.5, "means_over_directions_in_r²SCAN": {"optical_permittivity": 4.88, "static_permittivity": 23.6, "mean_longitudinal_optical_phonon_meV": 83}, "masses_of_one_band_and_valley_in_HSE06": {"electron": {"density_of_states": 1.8, "harmonic_mean": 1.8}, "hole": {"density_of_states": 2.5, "harmonic_mean": 1.7}}}, "notes_on_the_results": {"notes_with_values_in_HSE06_unless_they_name_another_method": ["C_O–W_Hf(+3) is never the lowest charge (a negative U), by at least 0.43 eV: +6 and 0 are equal at 2.52 eV from the valence band's edge, though their lowest states and its own aren't all on one kind of site.", "This C_O–W_Hf(+2) lies 0.28 eV above the lowest that was found at that charge, which lies on site 4 of O's 4 kinds (2 Hf and 2 Zr at a mean 2.19 Å in the crystal). The level between the two charges' lowest states, which needs a change of site, is at 2.39 eV from the valence band's edge.", "C_O–W_Hf(+2) is never the lowest charge (a negative U), by at least 0.30 eV: +6 and 0 are equal at 2.52 eV from the valence band's edge, though their lowest states and its own aren't all on one kind of site.", "At the other charge's structure C_O–W_Hf(+2) has a lower electronic state than the one whose values are given: by 0.05 eV in HSE06 (net spin 0 μB), 0.15 eV in DD-r²SCAN (net spin 0 μB) and 0.26 eV in HISS (net spin 0 μB)."]}, "run_times": ["HSE06 relaxation and search for lower electronic states in our DFT code, 4 runs (144 atoms): 35 to 46 s each on one H100.", "HSE06 in our DFT code: both charges' relaxations, the points of both curves, and the searches for lower electronic states (144 atoms): 242 s on one H100.", "HSE06 relaxation of the perfect supercell, and band edges in the primitive cell, in our DFT code (144 atoms): 24 s on one H200.", "HSE06 electron–phonon couplings with the band edges in our DFT code (144 atoms): 147 s on one H100.", "DD-r²SCAN in our DFT code: both charges' relaxations, the points of both curves, and the searches for lower electronic states (144 atoms): 345 s on one H100.", "DD-r²SCAN relaxation of the perfect supercell, and band edges in the primitive cell, in our DFT code (144 atoms): 24 s on one H200.", "HISS in our DFT code: both charges' relaxations, the points of both curves, and the searches for lower electronic states (144 atoms): 364 s on one H100.", "HISS relaxation of the perfect supercell, and band edges in the primitive cell, in our DFT code (144 atoms): 34 s on one H200.", "r²SCAN in our DFT code: both charges' relaxations, the points of both curves, and the searches for lower electronic states (144 atoms): 1,107 s on 32 vCPUs (Intel Xeon 6975P-C).", "r²SCAN relaxation of the perfect supercell, and band edges in the primitive cell, in our DFT code (144 atoms): 17 s on 32 vCPUs (AMD EPYC)."]}